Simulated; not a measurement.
{"formula": "SmYbSe3", "space_group": "Cmcm", "property": "electronic permittivity and Born charges", "method": {"name": "HSE06 perturbation theory, with the ions held, on the structure from r²SCAN+rVV10, in its magnetic order and averaged over that order's domains", "program": "our DFT code", "known_error": "In our tests of HSE06 on 15 magnetic insulators, beside four in which it gave no value or didn't finish, the electronic permittivity was typically 6% from the measured one, and no crystal's mean error was much over 10%, except in two compounds of Eu, whose values were 20 and 51% too high, but no tested crystal had 4f in the core."}, "notes": ["HSE06, or a U, can also open a gap in a crystal that is really a metal, and an insulator's response then doesn't apply to it.", "The structure's stability wasn't tested in HSE06.", "The remaining notes are on the crystal's structure and ground state.", "Sm is calculated as trivalent, with its 4f electrons held in the core, so their moment and levels are left out. Its PAW file is pslibrary's, regenerated with an added f projector that was set by agreement with VASP.", "r²SCAN binds trivalent Yb too weakly, by about 0.6 eV for each Yb atom beyond its usual error, and divalent YbCl₂ by 0.4, in our tests against measurement. It also puts Yb's filled 4f levels too high, which narrows the gap of a compound of divalent Yb or closes it.", "The ground state's values with spin–orbit coupling are our DFT code's without it, plus the changes that VASP finds in r²SCAN, since our DFT code can't add it with our PAW files that hold 4f electrons in the core.", "r²SCAN+rVV10 can give a metal moments that are too large, or that the real one lacks, and can choose the wrong order."], "caution": "Some of these results are doubtful; see the notes after them.", "structure": {"cell": {"a": 3.988, "b": 13.066, "c": 9.853}, "sites": [["Sm", "4c", 0, 0.251, 0.25], ["Yb", "4a", 0, 0, 0], ["Se", "4c", 0, 0.9097, 0.25], ["Se", "8f", 0, 0.3541, 0.5676]], "relaxed_in": "r²SCAN+rVV10", "starting_structure": "a measured one from the Crystallography Open Database"}, "values": {"electronic_permittivity": null, "refractive_index": null, "principal_refractive_indices": null, "birefringence": null, "reflectance_below_the_gap": null, "electronic_polarisability_Å3_per_formula_unit": null, "electronic_permittivity_tensor": null, "born_charges_e": null}, "ground_state": {"method": "r²SCAN+rVV10", "program": "our DFT code", "energy_above_hull_meV_per_atom": 41, "magnetic_order_without_the_4f_moments_of_Sm": "antiferromagnetic"}, "notes_on_the_results": {"notes": ["The numbers that follow are only as calculated, and are too unsure to count as results. The response to a field didn't converge with the k-points of our usual mesh, and a run on a finer one gave no result.", "Electronic permittivity ε∞, with the ions held: 7.76 along a, 7.35 along b and 7.36 along c, with a mean of 7.49. Well below the gap and above the vibrations, the mean gives a refractive index of 2.737, and the birefringence is 0.075.", "Born charges in e, as means over directions: Sm +3.97 (principal values +3.66, +3.76 and +4.49), Yb +3.85 (principal values +3.23, +4.06 and +4.26), Se1 −2.51 (principal values −2.84, −2.58 and −2.12), Se2 −2.65 (principal values −3.22, −3.07 and −1.68).", "The crystal has no gap in r²SCAN+rVV10, and a separate run found one of 1.01 eV in HSE06. That gap is without spin–orbit coupling, which could narrow or close it.", "Where the gap without exact exchange is narrow or closed, as it is here, HSE06's electronic permittivity can be far off.", "The remaining notes are on the crystal's structure and ground state.", "With an open 4f shell on Yb, the crystal may really have a gap: in our tests r²SCAN left none in NaYbS₂, to which HSE06 gave 2.2 eV."]}, "run_times": {"this_property": ["Our DFT code, HSE06 single point (20 atoms, 20 k-points, spin-polarised): 2.5 h on 16 vCPUs (AMD EPYC).", "Our DFT code, HSE06 DFPT permittivity and Born charges with their ground state, with its SCF unconverged, 2 runs (20 atoms, spin-polarised): 4.8 min (20 k-points) and 3.5 h (60 k-points) on 32 vCPUs.", "Our DFT code, HSE06 DFPT permittivity and Born charges with their ground state (20 atoms, 20 k-points, spin-polarised): 6.4 h on 32 vCPUs (Intel Xeon).", "Our DFT code, PBEsol+U single point, 4 runs (20 atoms, spin-polarised): from 56 s (12 k-points, light settings) to 11 min (20 k-points) on 4 vCPUs (AMD EPYC), summing to 14 min.", "Our DFT code, PBEsol+U single point, 3 runs (20 atoms, spin-polarised): from 65 s (12 k-points, light settings) to 1.9 min (180 k-points) on 16 vCPUs, summing to 4.5 min.", "Our DFT code, PBEsol+U single point (20 atoms, 180 k-points, spin-polarised): 5.5 min on 32 vCPUs (AMD EPYC).", "Our DFT code, PBEsol+U search for the lowest filling of the orbitals, 2 runs (20 atoms, 6 k-points, spin-polarised, light settings): 34 s to 9.3 min each on 4 vCPUs (AMD EPYC).", "Our DFT code, PBEsol+U single point with band energies (20 atoms, 180 k-points, bands at 174 k-points, spin-polarised): 5.0 min on 16 vCPUs (AMD EPYC).", "Our DFT code, PBEsol+U single point with band energies (20 atoms, 180 k-points, bands at 174 k-points, spin-polarised): 6.8 min on 32 vCPUs (AMD EPYC).", "Our DFT code, HSE06 DFPT permittivity and Born charges with their ground state, unfinished (20 atoms, 60 k-points, spin-polarised): 10 h on 32 vCPUs (AMD EPYC).", "Together these used 706 vCPU-hours."]}}